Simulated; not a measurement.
{"formula": "VFeRuIr", "space_group": "Pmmm", "property": "band gap", "method": {"name": "HSE06, without phonons or spin–orbit coupling", "program": "dft", "known_error": "In our tests HSE06 closed several narrow gaps, of up to 0.3 eV, and an optical one of 0.75 eV. A zero can also be false where the real crystal has a lower symmetry."}, "notes": ["The remaining notes are on the crystal's structure and ground state.", "r²SCAN puts the magnetic metals Cr, Fe and Co too low in energy beside many of their compounds, so one that has been made can seem unstable, most of all where that element is among its competing phases.", "r²SCAN can give a metal moments that are too large, or that the real one lacks, and can choose the wrong order."], "caution": "Some of these results are doubtful; see the notes after them.", "structure": {"cell": {"a": 3.422, "b": 3.894, "c": 3.962}, "sites": [["V", "1a", 0, 0, 0], ["Fe", "1g", 0, 0.5, 0.5], ["Ru", "1f", 0.5, 0.5, 0], ["Ir", "1d", 0.5, 0, 0.5]], "relaxed_in": "r²SCAN", "starting_structure": "a calculated one from the Alexandria database"}, "values": {"band_gap_eV": 0.0}, "ground_state": {"method": "r²SCAN", "program": "dft", "energy_above_hull_meV_per_atom": 67, "band_gap_eV": 0.0, "band_gap_with_spin_orbit_eV": 0.0, "magnetic_order": "antiferromagnetic"}, "notes_on_the_results": {"notes": ["HSE06's result is from a start with a U on the d or f orbitals (but none in the result), which ends 18 meV per atom below the usual start, with no atom moved.", "The moments change markedly in HSE06: one on V is 1.12 μB, against 0.00 μB in r²SCAN.", "In a metal a hybrid usually overstates the moments of d electrons, so the larger moment needn't be the right one."]}, "run_times": {"this_property": ["HSE06 single point with band energies, 2 runs (8 atoms, 128 k-points, bands at 11 k-points, spin-polarised): 35 to 64 s each on 16 vCPUs (AMD EPYC).", "HSE06 single point (8 atoms, 128 k-points, spin-polarised): 42 s on 16 vCPUs (AMD EPYC).", "Together these used 38 vCPU-minutes."]}}